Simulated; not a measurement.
{"formula": "CsPd2Te3", "space_group": "P-3m1", "property": "electric field gradients and quadrupole couplings", "method": {"name": "r²SCAN+rVV10", "program": "dft", "known_error": "In our tests on 74 crystals, 83 quadrupole couplings of various elements lay typically 10% from the measured ones, and within 25% four times in five, though small ones can be far off."}, "notes": ["The gradients are for atoms at rest. Vzz is the tensor's principal value of largest size. A coupling is the size of eQVzz/h, for the isotope's tabulated quadrupole moment Q (Stone, IAEA, INDC(NDS)-0833, 2021). A site's number counts its element's sites in the structure's order.", "Spin–orbit coupling is left out, which can move the gradients at and beside Te. In our tests it moved some heavy elements' by next to nothing, and Bi's in Bi₂Se₃ by over half.", "The remaining notes are on the crystal's structure and ground state.", "Without spin–orbit coupling, a narrow gap in r²SCAN+rVV10 of a compound of Sb, Te, Hg or Tl can be too wide as well as too narrow."], "caution": "Some of these results are doubtful; see the notes after them.", "structure": {"cell": {"a": 7.924, "c": 7.253}, "sites": [["Cs", "2d", "1/3", "2/3", 0.3712], ["Pd", "1a", 0, 0, 0], ["Pd", "3e", 0.5, 0, 0], ["Te", "6i", 0.17, 0.83, 0.8158]], "relaxed_in": "r²SCAN+rVV10", "starting_structure": "a calculated one, made by putting other elements into a structure from the Materials Project or the Crystallography Open Database and relaxing it with the learned potential PET-OMat"}, "values": {"sites": {"Cs": {"Vzz_1e21_V_per_m2": -3.58, "asymmetry": 0.0, "Vzz_axis": "along c", "isotope": "133Cs", "quadrupole_coupling_size_MHz": 0.297, "highest_NQR_line_MHz": 0.064}, "Pd1": {"Vzz_1e21_V_per_m2": null}, "Pd2": {"Vzz_1e21_V_per_m2": null}, "Te": {"Vzz_1e21_V_per_m2": -11.9, "asymmetry": 0.52}}}, "ground_state": {"method": "r²SCAN+rVV10", "program": "dft", "energy_above_hull_meV_per_atom": 23, "magnetic_order": "none"}, "notes_on_the_results": {"notes": ["In 10²¹ V/m², Vzz comes out as +1.97 (asymmetry 0.00) at Pd1 and +1.28 (asymmetry 0.86) at Pd2. That isn't given as a value, since it's what is left of large parts that cancel, on which our codes have disagreed.", "Where the asymmetry is near 1, Vzz's sign and axis say little.", "The remaining notes are on the crystal's structure and ground state.", "Another structure of this formula, one from Alexandria in space group R-3m, lies 11 meV per atom below the crystal."]}, "run_times": {"this_property": ["r²SCAN+rVV10 single point with electric field gradients (12 atoms, 5×5×5 k-mesh): 58 s on 4 vCPUs (Intel Xeon)."]}}